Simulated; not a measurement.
{"formula": "CdSeO4", "space_group": "Pmn2_1", "property": "band gap under pressure", "method": {"name": "r²SCAN, from cells of slightly less and more volume with the shape and atoms relaxed, at 0 K", "program": "dft", "known_error": "In our tests of r²SCAN on nine mostly stiff crystals without moments, the gap's dE/d ln V was on average 1.0 eV from the measured one and its dE/dP 7 meV per GPa, though a soft crystal's error per GPa can be many times that."}, "notes": ["The remaining notes are on the crystal's structure and ground state.", "The gap in r²SCAN is typically 20 to 30% too narrow, by our tests."], "structure": {"cell": {"a": 6.602, "b": 4.948, "c": 4.968}, "sites": [["Cd", "2a", 0, 0.1024, 0], ["Se", "2a", 0, 0.653, 0.4604], ["O", "2a", 0, 0.3308, 0.3901], ["O", "2a", 0, 0.6895, 0.7883], ["O", "4b", 0.1958, 0.8082, 0.3179]], "relaxed_in": "r²SCAN", "starting_structure": "a calculated one from the Materials Cloud three-dimensional crystals database, as copied in the data set Massive Atomic Diversity"}, "values": {"gap_slope_with_pressure_meV_per_GPa": 26.4, "gap_slope_with_log_volume_eV": -1.43, "least_direct_gap_slope_with_log_volume_eV": -2.61, "hydrostatic_bulk_modulus_GPa": 54.4}, "ground_state": {"method": "r²SCAN", "program": "dft", "energy_above_hull_meV_per_atom": 8, "band_gap_eV": 2.96, "magnetic_order": "none"}, "notes_on_the_results": {"notes": ["With 2% less and more volume (steps of 0.02 in ln V), and the shape and atoms relaxed, the pressure changes by +1.15 and −1.03 GPa, which is a bulk modulus of 54.4 GPa. Each 1% of volume changes a by 0.02%, b by 0.55% and c by 0.43%.", "The r²SCAN gap changes by +28 meV when squeezed and by −30 meV when stretched, so dE/d ln V is −1.43 eV and dE/dP is 26.4 meV per GPa.", "The least direct gap changes by +52 meV when squeezed and by −52 meV when stretched, so its dE/d ln V is −2.61 eV and its dE/dP is 48.0 meV per GPa.", "The remaining notes are on the crystal's structure and ground state.", "The crystal lies 8 meV per atom above another structure of this formula, one from the Materials Project in space group Cmcm."]}, "run_times": {"this_property": ["r²SCAN relaxation in a fixed cell, 6 runs (12 atoms, 240 k-points): from 12 s (2 steps) to 27 s (5 steps) on 16 vCPUs (AMD EPYC), summing to 2.0 min.", "r²SCAN single point with band energies, 3 runs (12 atoms, 72 k-points): from 18 s (bands at 42 k-points) to 21 s (bands at 54 k-points) on 4 vCPUs (AMD EPYC), summing to 58 s.", "Together these used 36 vCPU-minutes."]}}